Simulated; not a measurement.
{"material": "amorphous Nd₂Si₂O₇ on GaN", "family": "amorphous insulators on GaN and silicon carbide", "design": {"channel": "GaN", "host": "Si", "guest": "Nd", "share": 0.5, "nitrogen": 0}, "what": "one periodic stack of amorphous Nd₂Si₂O₇ and GaN(0001), with two interfaces", "formula": "Ga120Nd20H18N120O79Si20", "method": "Quenched from the melt with the learned potential PET-MAD, and partly relaxed in r²SCAN (our DFT code) with the channel's inner planes held. The barriers use this stack's line-up, HSE06 edges for the channel, and dielectric-dependent PBE0 edges for the vibrating glass. The channel is two mirrored halves, whose backs are capped with hydrogen and face each other across a gap.", "check_against_measurements": {"summary": "Barriers for holes were compared with 18 photoemission values from three groups, mostly of simple oxides on GaN. A change of insulator within one group's values was 0.63 eV off, against 1.03 eV for predicting no change, but among the metal oxides alone it was hardly better than predicting no change. Barriers for electrons failed the same check (1.6 eV off, no better than no change), and oxynitrides, the interface's own dipole and the other properties are unchecked.", "properties": {"barrier for holes": {"bar": "missed, with an error in a change of 0.63 eV, where 0.5 was allowed and predicting no change gives 1.03", "least_change_taken_as_resolved": "0.65 eV"}}, "failed": {"barrier for electrons": "an error in a change of 1.63 eV, against a bar of 0.50 and 1.60 for predicting no change"}}, "known_limit": "Against 12 measured cases on GaN and SiC, ten of this method's conduction edges were within about 0.8 eV, as often high as low. MgO's was about 3 eV too low, and that of an oxide of Al and Ti 1.5 eV too high. So a change in the barrier for electrons between insulators was no better than predicting none. Where our DFT code holds a lanthanide's 4f shell in the core, it uses pslibrary's PAW files with an added f projector. That projector was set by agreement with VASP, so a repeat in VASP isn't wholly independent.", "caveats": ["The learned potential treated Nd as La. DFT has Nd with its 4f shell in the core, so the edges leave out any 4f levels.", "By our own rule, a cell is partly crystallised if its cations' strongest Bragg peak is over half a perfect crystal's. Glassy ones have 0.15 to 0.4 of it, and some lie between.", "The hybrid's gaps of these glasses can miss those of real films by about 2 eV either way. Silica's is 9.9 eV against a measured 8.9 (Afanas'ev and Stesmans, 2000), and MgO's barriers on GaN are 2.3 eV for holes and 0.1 for electrons, against a measured 1.2 and 2.8 (Supardan and colleagues, 2019)."], "against_photoemission": "This very pair wasn't compared. In the check's SiO₂ on GaN, the barrier for holes is within 0.1 eV of the median of 2 series of measurements (whose values span 1.2 eV). This design may miss by another amount.", "quench_ps": 13.8, "partly_crystallised": false, "strongest_bragg_peak_of_the_cations": 0.202, "barriers_ev": {"electrons": 2.566, "holes": 0.97}, "r2scan_gap_at_one_k_point_ev": 2.352, "largest_force_left_ev_angstrom": 0.095, "structure_from_learned_potential": {"lattice_angstrom": [[9.567, 5.524, 0.0], [-9.567, 5.524, 0.0], [0.0, 0.0, 47.258]], "sites_fractional": [["Ga", 0.9984, 0.4958, 0.5932], ["Ga", 0.1698, 0.8297, 0.5938], ["Ga", 0.9987, 0.9868, 0.5952], ["Ga", 0.1675, 0.3441, 0.5927], ["Ga", 0.3402, 0.6659, 0.5931], ["Ga", 0.3419, 0.1814, 0.5941], ["Ga", 0.4854, 0.4712, 0.5939], ["Ga", 0.6659, 0.8225, 0.5927], ["Ga", 0.5077, 0.9996, 0.5931], ["Ga", 0.6739, 0.326, 0.5921], ["Ga", 0.8284, 0.6564, 0.5913], ["Ga", 0.8456, 0.1605, 0.5958], ["N", 0.1703, 0.6627, 0.5812], ["N", 0.3375, 0.0048, 0.5828], ["N", 0.1618, 0.1636, 0.5825], ["N", 0.3387, 0.5009, 0.5792], ["N", 0.5029, 0.8313, 0.5792], ["N", 0.5117, 0.3268, 0.5775], ["N", 0.6567, 0.651, 0.5809], ["N", 0.8349, 0.9885, 0.5809], ["N", 0.6769, 0.1609, 0.5805], ["N", 0.8358, 0.4955, 0.5784], ["N", 0.9998, 0.8248, 0.5802], ["N", 0.9977, 0.3316, 0.5792], ["Ga", 0.1669, 0.6657, 0.539], ["Ga", 0.3344, 0.0015, 0.5395], ["Ga", 0.1654, 0.1659, 0.5396], ["Ga", 0.3345, 0.5006, 0.5382], ["Ga", 0.5004, 0.8331, 0.5383], ["Ga", 0.5018, 0.3331, 0.5374], ["Ga", 0.6647, 0.6643, 0.5389], ["Ga", 0.8338, 0.999, 0.5392], ["Ga", 0.6687, 0.1661, 0.539], ["Ga", 0.8336, 0.4991, 0.5379], ["Ga", 1.0, 0.8327, 0.5387], ["Ga", 0.9989, 0.3328, 0.5384], ["N", 0.0, 0.5, 0.5252], ["N", 0.1667, 0.8333, 0.5252], ["N", 0.0, 0.0, 0.5252], ["N", 0.1667, 0.3333, 0.5252], ["N", 0.3333, 0.6667, 0.5252], ["N", 0.3333, 0.1667, 0.5252], ["N", 0.5, 0.5, 0.5252], ["N", 0.6667, 0.8333, 0.5252], ["N", 0.5, 0.0, 0.5252], ["N", 0.6667, 0.3333, 0.5252], ["N", 0.8333, 0.6667, 0.5252], ["N", 0.8333, 0.1667, 0.5252], ["Ga", 0.0, 0.5, 0.4838], ["Ga", 0.1667, 0.8333, 0.4838], ["Ga", 0.0, 0.0, 0.4838], ["Ga", 0.1667, 0.3333, 0.4838], ["Ga", 0.3333, 0.6667, 0.4838], ["Ga", 0.3333, 0.1667, 0.4838], ["Ga", 0.5, 0.5, 0.4838], ["Ga", 0.6667, 0.8333, 0.4838], ["Ga", 0.5, 0.0, 0.4838], ["Ga", 0.6667, 0.3333, 0.4838], ["Ga", 0.8333, 0.6667, 0.4838], ["Ga", 0.8333, 0.1667, 0.4838], ["N", 0.1667, 0.6667, 0.4703], ["N", 0.3333, 1.0, 0.4703], ["N", 0.1667, 0.1667, 0.4703], ["N", 0.3333, 0.5, 0.4703], ["N", 0.5, 0.8333, 0.4703], ["N", 0.5, 0.3333, 0.4703], ["N", 0.6667, 0.6667, 0.4703], ["N", 0.8333, 1.0, 0.4703], ["N", 0.6667, 0.1667, 0.4703], ["N", 0.8333, 0.5, 0.4703], ["N", 0.0, 0.8333, 0.4703], ["N", 1.0, 0.3333, 0.4703], ["Ga", 0.1667, 0.6667, 0.4288], ["Ga", 0.3333, 1.0, 0.4288], ["Ga", 0.1667, 0.1667, 0.4288], ["Ga", 0.3333, 0.5, 0.4288], ["Ga", 0.5, 0.8333, 0.4288], ["Ga", 0.5, 0.3333, 0.4288], ["Ga", 0.6667, 0.6667, 0.4288], ["Ga", 0.8333, 1.0, 0.4288], ["Ga", 0.6667, 0.1667, 0.4288], ["Ga", 0.8333, 0.5, 0.4288], ["Ga", 0.0, 0.8333, 0.4288], ["Ga", 1.0, 0.3333, 0.4288], ["N", 0.0, 0.5, 0.4153], ["N", 0.1667, 0.8333, 0.4153], ["N", 0.0, 0.0, 0.4153], ["N", 0.1667, 0.3333, 0.4153], ["N", 0.3333, 0.6667, 0.4153], ["N", 0.3333, 0.1667, 0.4153], ["N", 0.5, 0.5, 0.4153], ["N", 0.6667, 0.8333, 0.4153], ["N", 0.5, 0.0, 0.4153], ["N", 0.6667, 0.3333, 0.4153], ["N", 0.8333, 0.6667, 0.4153], ["N", 0.8333, 0.1667, 0.4153], ["Ga", 0.0, 0.5, 0.3739], ["Ga", 0.1667, 0.8333, 0.3739], ["Ga", 0.0, 0.0, 0.3739], ["Ga", 0.1667, 0.3333, 0.3739], ["Ga", 0.3333, 0.6667, 0.3739], ["Ga", 0.3333, 0.1667, 0.3739], ["Ga", 0.5, 0.5, 0.3739], ["Ga", 0.6667, 0.8333, 0.3739], ["Ga", 0.5, 0.0, 0.3739], ["Ga", 0.6667, 0.3333, 0.3739], ["Ga", 0.8333, 0.6667, 0.3739], ["Ga", 0.8333, 0.1667, 0.3739], ["N", 0.1667, 0.6667, 0.3603], ["N", 0.3333, 1.0, 0.3603], ["N", 0.1667, 0.1667, 0.3603], ["N", 0.3333, 0.5, 0.3603], ["N", 0.5, 0.8333, 0.3603], ["N", 0.5, 0.3333, 0.3603], ["N", 0.6667, 0.6667, 0.3603], ["N", 0.8333, 1.0, 0.3603], ["N", 0.6667, 0.1667, 0.3603], ["N", 0.8333, 0.5, 0.3603], ["N", 0.0, 0.8333, 0.3603], ["N", 1.0, 0.3333, 0.3603], ["H", 0.3333, 1.0, 0.3388], ["H", 0.1667, 0.1667, 0.3388], ["H", 0.3333, 0.5, 0.3388], ["H", 0.5, 0.8333, 0.3388], ["H", 0.6667, 0.6667, 0.3388], ["H", 0.6667, 0.1667, 0.3388], ["H", 0.8333, 0.5, 0.3388], ["H", 0.0, 0.8333, 0.3388], ["H", 1.0, 0.3333, 0.3388], ["Ga", 0.9998, 0.4979, 0.0008], ["Ga", 0.1594, 0.8271, 0.0026], ["Ga", 0.0014, 0.0016, 0.9988], ["Ga", 0.1637, 0.3314, 0.0045], ["Ga", 0.3288, 0.6599, 0.0025], ["Ga", 0.3347, 0.162, 0.0013], ["Ga", 0.4881, 0.4876, 0.9972], ["Ga", 0.6624, 0.8344, 0.9995], ["Ga", 0.4944, 0.9946, 0.0044], ["Ga", 0.6698, 0.3298, 0.9976], ["Ga", 0.8318, 0.6691, 0.9978], ["Ga", 0.8355, 0.1657, 0.0007], ["N", 0.1636, 0.6634, 0.0149], ["N", 0.3289, 0.9949, 0.0155], ["N", 0.169, 0.1649, 0.0139], ["N", 0.3333, 0.4965, 0.0155], ["N", 0.4963, 0.8282, 0.0143], ["N", 0.5038, 0.3296, 0.0122], ["N", 0.6591, 0.6624, 0.0105], ["N", 0.8314, 0.9967, 0.0131], ["N", 0.6643, 0.1627, 0.0132], ["N", 0.8321, 0.5004, 0.0118], ["N", 0.9952, 0.833, 0.0137], ["N", 0.9952, 0.3319, 0.0156], ["Ga", 0.1662, 0.666, 0.0558], ["Ga", 0.3324, 0.9996, 0.0562], ["Ga", 0.1668, 0.1655, 0.0553], ["Ga", 0.3345, 0.4998, 0.0559], ["Ga", 0.5, 0.832, 0.0557], ["Ga", 0.5013, 0.3336, 0.0542], ["Ga", 0.6654, 0.6656, 0.0535], ["Ga", 0.8334, 0.9995, 0.0547], ["Ga", 0.6673, 0.1676, 0.055], ["Ga", 0.8331, 0.5004, 0.0541], ["Ga", 0.9986, 0.8333, 0.0549], ["Ga", 0.999, 0.3335, 0.0561], ["N", 0.0, 0.5, 0.0685], ["N", 0.1667, 0.8333, 0.0685], ["N", 0.0, 0.0, 0.0685], ["N", 0.1667, 0.3333, 0.0685], ["N", 0.3333, 0.6667, 0.0685], ["N", 0.3333, 0.1667, 0.0685], ["N", 0.5, 0.5, 0.0685], ["N", 0.6667, 0.8333, 0.0685], ["N", 0.5, 0.0, 0.0685], ["N", 0.6667, 0.3333, 0.0685], ["N", 0.8333, 0.6667, 0.0685], ["N", 0.8333, 0.1667, 0.0685], ["Ga", 0.0, 0.5, 0.1099], ["Ga", 0.1667, 0.8333, 0.1099], ["Ga", 0.0, 0.0, 0.1099], ["Ga", 0.1667, 0.3333, 0.1099], ["Ga", 0.3333, 0.6667, 0.1099], ["Ga", 0.3333, 0.1667, 0.1099], ["Ga", 0.5, 0.5, 0.1099], ["Ga", 0.6667, 0.8333, 0.1099], ["Ga", 0.5, 0.0, 0.1099], ["Ga", 0.6667, 0.3333, 0.1099], ["Ga", 0.8333, 0.6667, 0.1099], ["Ga", 0.8333, 0.1667, 0.1099], ["N", 0.1667, 0.6667, 0.1235], ["N", 0.3333, 1.0, 0.1235], ["N", 0.1667, 0.1667, 0.1235], ["N", 0.3333, 0.5, 0.1235], ["N", 0.5, 0.8333, 0.1235], ["N", 0.5, 0.3333, 0.1235], ["N", 0.6667, 0.6667, 0.1235], ["N", 0.8333, 1.0, 0.1235], ["N", 0.6667, 0.1667, 0.1235], ["N", 0.8333, 0.5, 0.1235], ["N", 0.0, 0.8333, 0.1235], ["N", 1.0, 0.3333, 0.1235], ["Ga", 0.1667, 0.6667, 0.1649], ["Ga", 0.3333, 1.0, 0.1649], ["Ga", 0.1667, 0.1667, 0.1649], ["Ga", 0.3333, 0.5, 0.1649], ["Ga", 0.5, 0.8333, 0.1649], ["Ga", 0.5, 0.3333, 0.1649], ["Ga", 0.6667, 0.6667, 0.1649], ["Ga", 0.8333, 1.0, 0.1649], ["Ga", 0.6667, 0.1667, 0.1649], ["Ga", 0.8333, 0.5, 0.1649], ["Ga", 0.0, 0.8333, 0.1649], ["Ga", 1.0, 0.3333, 0.1649], ["N", 0.0, 0.5, 0.1784], ["N", 0.1667, 0.8333, 0.1784], ["N", 0.0, 0.0, 0.1784], ["N", 0.1667, 0.3333, 0.1784], ["N", 0.3333, 0.6667, 0.1784], ["N", 0.3333, 0.1667, 0.1784], ["N", 0.5, 0.5, 0.1784], ["N", 0.6667, 0.8333, 0.1784], ["N", 0.5, 0.0, 0.1784], ["N", 0.6667, 0.3333, 0.1784], ["N", 0.8333, 0.6667, 0.1784], ["N", 0.8333, 0.1667, 0.1784], ["Ga", 0.0, 0.5, 0.2198], ["Ga", 0.1667, 0.8333, 0.2198], ["Ga", 0.0, 0.0, 0.2198], ["Ga", 0.1667, 0.3333, 0.2198], ["Ga", 0.3333, 0.6667, 0.2198], ["Ga", 0.3333, 0.1667, 0.2198], ["Ga", 0.5, 0.5, 0.2198], ["Ga", 0.6667, 0.8333, 0.2198], ["Ga", 0.5, 0.0, 0.2198], ["Ga", 0.6667, 0.3333, 0.2198], ["Ga", 0.8333, 0.6667, 0.2198], ["Ga", 0.8333, 0.1667, 0.2198], ["N", 0.1667, 0.6667, 0.2334], ["N", 0.3333, 1.0, 0.2334], ["N", 0.1667, 0.1667, 0.2334], ["N", 0.3333, 0.5, 0.2334], ["N", 0.5, 0.8333, 0.2334], ["N", 0.5, 0.3333, 0.2334], ["N", 0.6667, 0.6667, 0.2334], ["N", 0.8333, 1.0, 0.2334], ["N", 0.6667, 0.1667, 0.2334], ["N", 0.8333, 0.5, 0.2334], ["N", 0.0, 0.8333, 0.2334], ["N", 1.0, 0.3333, 0.2334], ["H", 0.3333, 1.0, 0.255], ["H", 0.1667, 0.1667, 0.255], ["H", 0.3333, 0.5, 0.255], ["H", 0.5, 0.8333, 0.255], ["H", 0.6667, 0.6667, 0.255], ["H", 0.6667, 0.1667, 0.255], ["H", 0.8333, 0.5, 0.255], ["H", 0.0, 0.8333, 0.255], ["H", 1.0, 0.3333, 0.255], ["O", 0.8561, 0.0164, 0.8464], ["O", 0.5916, 0.828, 0.845], ["O", 0.2232, 0.3952, 0.6874], ["Si", 0.1565, 0.3556, 0.8277], ["Nd", 0.4376, 0.869, 0.8717], ["Si", 0.1655, 0.4866, 0.9516], ["O", 0.8753, 0.3821, 0.7707], ["O", 0.5574, 0.6132, 0.7036], ["Si", 0.5638, 0.9855, 0.776], ["O", 0.548, 0.986, 0.631], ["O", 0.3658, 0.3535, 0.8958], ["O", 0.6368, 0.3384, 0.7964], ["Nd", 0.3984, 0.0677, 0.7058], ["Nd", 0.1363, 0.5532, 0.7646], ["O", 0.0627, 0.3577, 0.8544], ["O", 0.9731, 0.8694, 0.7905], ["O", 0.6284, 0.209, 0.6941], ["Si", 0.8513, 0.7149, 0.7999], ["O", 0.8342, 0.332, 0.8274], ["O", 0.641, 0.8639, 0.9592], ["O", 0.0852, 0.7542, 0.8931], ["O", 0.0119, 0.0302, 0.9608], ["O", 0.1659, 0.816, 0.6327], ["O", 0.3136, 0.0239, 0.8074], ["Nd", 0.823, 0.1985, 0.8682], ["O", 0.7973, 0.5069, 0.6765], ["O", 0.0326, 0.5068, 0.9609], ["Nd", 0.4633, 0.5978, 0.9256], ["Nd", 0.749, 0.134, 0.6684], ["Nd", 0.7968, 0.395, 0.7204], ["O", 0.3755, 0.3213, 0.6227], ["O", 0.0193, 0.9532, 0.6353], ["O", 0.7712, 0.0682, 0.7186], ["Si", 0.5554, 0.9269, 0.9416], ["O", 0.7311, 0.9254, 0.8936], ["O", 0.8463, 0.6908, 0.9591], ["Nd", 0.8704, 0.0153, 0.7963], ["Si", 0.2894, 0.865, 0.8071], ["Nd", 0.1623, 0.2159, 0.6511], ["O", 0.1248, 0.3633, 0.738], ["O", 0.4586, 0.8134, 0.919], ["O", 0.6896, 0.6092, 0.91], ["Si", 0.7376, 0.8727, 0.8613], ["Si", 0.1106, 0.7616, 0.7066], ["Nd", 0.1678, 0.5657, 0.6613], ["O", 0.2483, 0.7653, 0.6931], ["O", 0.5015, 0.4744, 0.7822], ["O", 0.4921, 0.9934, 0.7474], ["O", 0.1729, 0.8362, 0.9638], ["O", 0.3123, 0.964, 0.9177], ["O", 0.2421, 0.0464, 0.6658], ["O", 0.7079, 0.3254, 0.9585], ["O", 0.554, 0.8721, 0.6766], ["Si", 0.1175, 0.9019, 0.6529], ["Si", 0.8124, 0.4844, 0.6432], ["O", 0.1405, 0.3408, 0.9664], ["O", 0.7833, 0.5971, 0.7744], ["Si", 0.7124, 0.5895, 0.8764], ["O", 0.688, 0.1305, 0.7905], ["O", 0.4137, 0.5988, 0.8753], ["O", 0.0936, 0.9965, 0.9073], ["O", 0.7264, 0.7457, 0.8083], ["Si", 0.7675, 0.3029, 0.7962], ["Si", 0.4032, 0.4527, 0.8682], ["O", 0.6981, 0.3312, 0.6313], ["Nd", 0.2199, 0.2297, 0.9337], ["Si", 0.1799, 0.9247, 0.8946], ["Si", 0.5247, 0.8375, 0.6434], ["Nd", 0.3938, 0.4282, 0.7326], ["O", 0.6403, 0.081, 0.9273], ["O", 0.2531, 0.7781, 0.8367], ["O", 0.9656, 0.5059, 0.633], ["O", 0.6385, 0.8903, 0.7722], ["O", 0.2098, 0.5021, 0.8096], ["Si", 0.8944, 0.0294, 0.7202], ["Si", 0.3101, 0.9674, 0.9515], ["O", 0.8213, 0.8728, 0.7074], ["O", 0.8466, 0.322, 0.914], ["O", 0.434, 0.4371, 0.9603], ["O", 0.0268, 0.7905, 0.679], ["Nd", 0.7459, 0.7035, 0.6741], ["O", 0.7949, 0.6124, 0.6297], ["O", 0.7799, 0.7503, 0.8647], ["O", 0.2775, 0.0067, 0.8678], ["O", 0.0843, 0.2185, 0.8079], ["O", 0.9111, 0.6494, 0.8226], ["O", 0.9702, 0.045, 0.75], ["O", 0.3829, 0.6301, 0.755], ["O", 0.1717, 0.4082, 0.6293], ["Nd", 0.0258, 0.5805, 0.8485], ["O", 0.4513, 0.9572, 0.9638], ["O", 0.8407, 0.1786, 0.9624], ["O", 0.9685, 0.3545, 0.6916], ["O", 0.4498, 0.8924, 0.8009], ["O", 0.816, 0.5253, 0.8768], ["Nd", 0.8662, 0.8784, 0.9284], ["O", 0.5759, 0.1058, 0.8595], ["Si", 0.0789, 0.3169, 0.7061], ["Nd", 0.5565, 0.8103, 0.7236], ["Nd", 0.8893, 0.5581, 0.9266], ["O", 0.3076, 0.3677, 0.8407], ["O", 0.3205, 0.1899, 0.7321], ["Nd", 0.4443, 0.1896, 0.8423], ["O", 0.0177, 0.6148, 0.7227], ["O", 0.203, 0.4669, 0.9202], ["O", 0.6075, 0.3975, 0.742], ["O", 0.3323, 0.1183, 0.9622], ["O", 0.5646, 0.4815, 0.8592], ["O", 0.1859, 0.7756, 0.782], ["O", 0.1654, 0.8971, 0.7264], ["Nd", 0.1711, 0.0185, 0.7649], ["Nd", 0.4885, 0.6663, 0.8027], ["O", 0.6477, 0.8049, 0.6326], ["Si", 0.7622, 0.2303, 0.9413], ["Si", 0.6319, 0.4537, 0.7741], ["O", 0.3751, 0.7055, 0.6331], ["O", 0.9017, 0.1556, 0.6323], ["O", 0.3078, 0.6225, 0.9642], ["O", 0.0185, 0.1481, 0.6984]]}, "structure_after_r2scan": {"lattice_angstrom": [[9.567, 5.524, 0.0], [-9.567, 5.524, 0.0], [0.0, 0.0, 47.258]], "sites_fractional": [["Ga", 0.9984, 0.5025, 0.5945], ["Ga", 0.1744, 0.8391, 0.594], ["Ga", 0.0046, 0.9944, 0.596], ["Ga", 0.1692, 0.3497, 0.5936], ["Ga", 0.3407, 0.6716, 0.5935], ["Ga", 0.3412, 0.1869, 0.5944], ["Ga", 0.4855, 0.4769, 0.5943], ["Ga", 0.6668, 0.8269, 0.5925], ["Ga", 0.5093, 0.0066, 0.5933], ["Ga", 0.6758, 0.3344, 0.5932], ["Ga", 0.8294, 0.6645, 0.5917], ["Ga", 0.8466, 0.1655, 0.5975], ["N", 0.1707, 0.6685, 0.5816], ["N", 0.3411, 0.0124, 0.5818], ["N", 0.1628, 0.1701, 0.5819], ["N", 0.3392, 0.5066, 0.5795], ["N", 0.5038, 0.8368, 0.5793], ["N", 0.5124, 0.3328, 0.578], ["N", 0.6572, 0.6558, 0.5805], ["N", 0.8376, 0.9941, 0.5817], ["N", 0.6794, 0.169, 0.5812], ["N", 0.8373, 0.5029, 0.5789], ["N", 0.0026, 0.8312, 0.5806], ["N", 0.998, 0.3373, 0.5801], ["Ga", 0.1667, 0.6662, 0.5394], ["Ga", 0.3352, 0.0028, 0.5396], ["Ga", 0.1654, 0.1668, 0.5397], ["Ga", 0.3345, 0.5011, 0.5385], ["Ga", 0.5004, 0.8337, 0.5385], ["Ga", 0.502, 0.3335, 0.5379], ["Ga", 0.6644, 0.6644, 0.539], ["Ga", 0.8346, 0.0001, 0.5398], ["Ga", 0.6694, 0.1675, 0.5396], ["Ga", 0.8338, 0.4999, 0.5384], ["Ga", 0.0004, 0.8336, 0.539], ["Ga", 0.9987, 0.3335, 0.5392], ["N", 0.0, 0.5, 0.5252], ["N", 0.1667, 0.8333, 0.5252], ["N", 0.0, 0.0, 0.5252], ["N", 0.1667, 0.3333, 0.5252], ["N", 0.3333, 0.6667, 0.5252], ["N", 0.3333, 0.1667, 0.5252], ["N", 0.5, 0.5, 0.5252], ["N", 0.6667, 0.8333, 0.5252], ["N", 0.5, 0.0, 0.5252], ["N", 0.6667, 0.3333, 0.5252], ["N", 0.8333, 0.6667, 0.5252], ["N", 0.8333, 0.1667, 0.5252], ["Ga", 0.0, 0.5, 0.4838], ["Ga", 0.1667, 0.8333, 0.4838], ["Ga", 0.0, 0.0, 0.4838], ["Ga", 0.1667, 0.3333, 0.4838], ["Ga", 0.3333, 0.6667, 0.4838], ["Ga", 0.3333, 0.1667, 0.4838], ["Ga", 0.5, 0.5, 0.4838], ["Ga", 0.6667, 0.8333, 0.4838], ["Ga", 0.5, 0.0, 0.4838], ["Ga", 0.6667, 0.3333, 0.4838], ["Ga", 0.8333, 0.6667, 0.4838], ["Ga", 0.8333, 0.1667, 0.4838], ["N", 0.1667, 0.6667, 0.4703], ["N", 0.3333, 1.0, 0.4703], ["N", 0.1667, 0.1667, 0.4703], ["N", 0.3333, 0.5, 0.4703], ["N", 0.5, 0.8333, 0.4703], ["N", 0.5, 0.3333, 0.4703], ["N", 0.6667, 0.6667, 0.4703], ["N", 0.8333, 1.0, 0.4703], ["N", 0.6667, 0.1667, 0.4703], ["N", 0.8333, 0.5, 0.4703], ["N", 0.0, 0.8333, 0.4703], ["N", 1.0, 0.3333, 0.4703], ["Ga", 0.1667, 0.6667, 0.4288], ["Ga", 0.3333, 1.0, 0.4288], ["Ga", 0.1667, 0.1667, 0.4288], ["Ga", 0.3333, 0.5, 0.4288], ["Ga", 0.5, 0.8333, 0.4288], ["Ga", 0.5, 0.3333, 0.4288], ["Ga", 0.6667, 0.6667, 0.4288], ["Ga", 0.8333, 1.0, 0.4288], ["Ga", 0.6667, 0.1667, 0.4288], ["Ga", 0.8333, 0.5, 0.4288], ["Ga", 0.0, 0.8333, 0.4288], ["Ga", 1.0, 0.3333, 0.4288], ["N", 0.0, 0.5, 0.4153], ["N", 0.1667, 0.8333, 0.4153], ["N", 0.0, 0.0, 0.4153], ["N", 0.1667, 0.3333, 0.4153], ["N", 0.3333, 0.6667, 0.4153], ["N", 0.3333, 0.1667, 0.4153], ["N", 0.5, 0.5, 0.4153], ["N", 0.6667, 0.8333, 0.4153], ["N", 0.5, 0.0, 0.4153], ["N", 0.6667, 0.3333, 0.4153], ["N", 0.8333, 0.6667, 0.4153], ["N", 0.8333, 0.1667, 0.4153], ["Ga", 0.0, 0.5, 0.3739], ["Ga", 0.1667, 0.8333, 0.3739], ["Ga", 0.0, 0.0, 0.3739], ["Ga", 0.1667, 0.3333, 0.3739], ["Ga", 0.3333, 0.6667, 0.3739], ["Ga", 0.3333, 0.1667, 0.3739], ["Ga", 0.5, 0.5, 0.3739], ["Ga", 0.6667, 0.8333, 0.3739], ["Ga", 0.5, 0.0, 0.3739], ["Ga", 0.6667, 0.3333, 0.3739], ["Ga", 0.8333, 0.6667, 0.3739], ["Ga", 0.8333, 0.1667, 0.3739], ["N", 0.1667, 0.6667, 0.3603], ["N", 0.3333, 1.0, 0.3603], ["N", 0.1667, 0.1667, 0.3603], ["N", 0.3333, 0.5, 0.3603], ["N", 0.5, 0.8333, 0.3603], ["N", 0.5, 0.3333, 0.3603], ["N", 0.6667, 0.6667, 0.3603], ["N", 0.8333, 1.0, 0.3603], ["N", 0.6667, 0.1667, 0.3603], ["N", 0.8333, 0.5, 0.3603], ["N", 0.0, 0.8333, 0.3603], ["N", 1.0, 0.3333, 0.3603], ["H", 0.3333, 1.0, 0.3388], ["H", 0.1667, 0.1667, 0.3388], ["H", 0.3333, 0.5, 0.3388], ["H", 0.5, 0.8333, 0.3388], ["H", 0.6667, 0.6667, 0.3388], ["H", 0.6667, 0.1667, 0.3388], ["H", 0.8333, 0.5, 0.3388], ["H", 0.0, 0.8333, 0.3388], ["H", 1.0, 0.3333, 0.3388], ["Ga", 0.9995, 0.4997, 0.9991], ["Ga", 0.1589, 0.8291, 0.0025], ["Ga", 0.0011, 0.0041, 0.9977], ["Ga", 0.1626, 0.3322, 0.0044], ["Ga", 0.3278, 0.661, 0.0018], ["Ga", 0.3337, 0.1641, 0.001], ["Ga", 0.487, 0.4887, 0.9959], ["Ga", 0.6615, 0.8366, 0.9986], ["Ga", 0.4939, 0.9965, 0.0038], ["Ga", 0.6694, 0.3325, 0.9968], ["Ga", 0.8317, 0.6718, 0.9964], ["Ga", 0.835, 0.1685, 0.9996], ["N", 0.1627, 0.6642, 0.0144], ["N", 0.3292, 0.9973, 0.0153], ["N", 0.1682, 0.166, 0.0139], ["N", 0.333, 0.4981, 0.0151], ["N", 0.4955, 0.8299, 0.0138], ["N", 0.5032, 0.3318, 0.0118], ["N", 0.6585, 0.6645, 0.0099], ["N", 0.8304, 0.9991, 0.0125], ["N", 0.6638, 0.1649, 0.0128], ["N", 0.8326, 0.5028, 0.0111], ["N", 0.9944, 0.835, 0.0133], ["N", 0.9942, 0.3341, 0.0151], ["Ga", 0.1657, 0.6657, 0.0553], ["Ga", 0.3324, 0.9998, 0.056], ["Ga", 0.1665, 0.1655, 0.0551], ["Ga", 0.3347, 0.5, 0.0555], ["Ga", 0.4999, 0.8322, 0.0553], ["Ga", 0.5013, 0.3341, 0.0538], ["Ga", 0.6652, 0.6658, 0.053], ["Ga", 0.8332, 0.9999, 0.0541], ["Ga", 0.6673, 0.1679, 0.0546], ["Ga", 0.8335, 0.5009, 0.0535], ["Ga", 0.998, 0.8335, 0.0544], ["Ga", 0.9986, 0.3339, 0.0556], ["N", 0.0, 0.5, 0.0685], ["N", 0.1667, 0.8333, 0.0685], ["N", 0.0, 0.0, 0.0685], ["N", 0.1667, 0.3333, 0.0685], ["N", 0.3333, 0.6667, 0.0685], ["N", 0.3333, 0.1667, 0.0685], ["N", 0.5, 0.5, 0.0685], ["N", 0.6667, 0.8333, 0.0685], ["N", 0.5, 0.0, 0.0685], ["N", 0.6667, 0.3333, 0.0685], ["N", 0.8333, 0.6667, 0.0685], ["N", 0.8333, 0.1667, 0.0685], ["Ga", 0.0, 0.5, 0.1099], ["Ga", 0.1667, 0.8333, 0.1099], ["Ga", 0.0, 0.0, 0.1099], ["Ga", 0.1667, 0.3333, 0.1099], ["Ga", 0.3333, 0.6667, 0.1099], ["Ga", 0.3333, 0.1667, 0.1099], ["Ga", 0.5, 0.5, 0.1099], ["Ga", 0.6667, 0.8333, 0.1099], ["Ga", 0.5, 0.0, 0.1099], ["Ga", 0.6667, 0.3333, 0.1099], ["Ga", 0.8333, 0.6667, 0.1099], ["Ga", 0.8333, 0.1667, 0.1099], ["N", 0.1667, 0.6667, 0.1235], ["N", 0.3333, 1.0, 0.1235], ["N", 0.1667, 0.1667, 0.1235], ["N", 0.3333, 0.5, 0.1235], ["N", 0.5, 0.8333, 0.1235], ["N", 0.5, 0.3333, 0.1235], ["N", 0.6667, 0.6667, 0.1235], ["N", 0.8333, 1.0, 0.1235], ["N", 0.6667, 0.1667, 0.1235], ["N", 0.8333, 0.5, 0.1235], ["N", 0.0, 0.8333, 0.1235], ["N", 1.0, 0.3333, 0.1235], ["Ga", 0.1667, 0.6667, 0.1649], ["Ga", 0.3333, 1.0, 0.1649], ["Ga", 0.1667, 0.1667, 0.1649], ["Ga", 0.3333, 0.5, 0.1649], ["Ga", 0.5, 0.8333, 0.1649], ["Ga", 0.5, 0.3333, 0.1649], ["Ga", 0.6667, 0.6667, 0.1649], ["Ga", 0.8333, 1.0, 0.1649], ["Ga", 0.6667, 0.1667, 0.1649], ["Ga", 0.8333, 0.5, 0.1649], ["Ga", 0.0, 0.8333, 0.1649], ["Ga", 1.0, 0.3333, 0.1649], ["N", 0.0, 0.5, 0.1784], ["N", 0.1667, 0.8333, 0.1784], ["N", 0.0, 0.0, 0.1784], ["N", 0.1667, 0.3333, 0.1784], ["N", 0.3333, 0.6667, 0.1784], ["N", 0.3333, 0.1667, 0.1784], ["N", 0.5, 0.5, 0.1784], ["N", 0.6667, 0.8333, 0.1784], ["N", 0.5, 0.0, 0.1784], ["N", 0.6667, 0.3333, 0.1784], ["N", 0.8333, 0.6667, 0.1784], ["N", 0.8333, 0.1667, 0.1784], ["Ga", 0.0, 0.5, 0.2198], ["Ga", 0.1667, 0.8333, 0.2198], ["Ga", 0.0, 0.0, 0.2198], ["Ga", 0.1667, 0.3333, 0.2198], ["Ga", 0.3333, 0.6667, 0.2198], ["Ga", 0.3333, 0.1667, 0.2198], ["Ga", 0.5, 0.5, 0.2198], ["Ga", 0.6667, 0.8333, 0.2198], ["Ga", 0.5, 0.0, 0.2198], ["Ga", 0.6667, 0.3333, 0.2198], ["Ga", 0.8333, 0.6667, 0.2198], ["Ga", 0.8333, 0.1667, 0.2198], ["N", 0.1667, 0.6667, 0.2334], ["N", 0.3333, 1.0, 0.2334], ["N", 0.1667, 0.1667, 0.2334], ["N", 0.3333, 0.5, 0.2334], ["N", 0.5, 0.8333, 0.2334], ["N", 0.5, 0.3333, 0.2334], ["N", 0.6667, 0.6667, 0.2334], ["N", 0.8333, 1.0, 0.2334], ["N", 0.6667, 0.1667, 0.2334], ["N", 0.8333, 0.5, 0.2334], ["N", 0.0, 0.8333, 0.2334], ["N", 1.0, 0.3333, 0.2334], ["H", 0.3333, 1.0, 0.255], ["H", 0.1667, 0.1667, 0.255], ["H", 0.3333, 0.5, 0.255], ["H", 0.5, 0.8333, 0.255], ["H", 0.6667, 0.6667, 0.255], ["H", 0.6667, 0.1667, 0.255], ["H", 0.8333, 0.5, 0.255], ["H", 0.0, 0.8333, 0.255], ["H", 1.0, 0.3333, 0.255], ["O", 0.8203, 0.0222, 0.844], ["O", 0.5628, 0.8241, 0.8481], ["O", 0.2138, 0.4107, 0.6877], ["Si", 0.1336, 0.376, 0.828], ["Nd", 0.4213, 0.8891, 0.872], ["Si", 0.1651, 0.4843, 0.9512], ["O", 0.8663, 0.4033, 0.7687], ["O", 0.5398, 0.6387, 0.7072], ["Si", 0.5583, 0.0083, 0.7763], ["O", 0.5547, 0.9959, 0.631], ["O", 0.3381, 0.3122, 0.8875], ["O", 0.6283, 0.358, 0.7935], ["Nd", 0.4177, 0.1386, 0.712], ["Nd", 0.1233, 0.5722, 0.7652], ["O", 0.0449, 0.379, 0.8557], ["O", 0.9629, 0.8843, 0.7904], ["O", 0.6452, 0.2338, 0.6964], ["Si", 0.8367, 0.7276, 0.7974], ["O", 0.8254, 0.3545, 0.8258], ["O", 0.6358, 0.8649, 0.9579], ["O", 0.0561, 0.7622, 0.8976], ["O", 0.0108, 0.0352, 0.96], ["O", 0.2035, 0.8569, 0.6321], ["O", 0.2984, 0.0395, 0.8089], ["Nd", 0.8077, 0.2111, 0.8649], ["O", 0.7908, 0.537, 0.6772], ["O", 0.0314, 0.5066, 0.9589], ["Nd", 0.467, 0.6154, 0.9263], ["Nd", 0.7473, 0.1365, 0.6723], ["Nd", 0.8025, 0.4348, 0.7198], ["O", 0.367, 0.3245, 0.6227], ["O", 0.0487, 0.98, 0.6356], ["O", 0.7532, 0.0303, 0.716], ["Si", 0.5537, 0.933, 0.9402], ["O", 0.7358, 0.9318, 0.8945], ["O", 0.843, 0.6937, 0.9579], ["Nd", 0.861, 0.0252, 0.7941], ["Si", 0.2815, 0.883, 0.8079], ["Nd", 0.155, 0.2252, 0.6532], ["O", 0.1181, 0.3844, 0.7386], ["O", 0.4546, 0.8218, 0.9176], ["O", 0.682, 0.6171, 0.9088], ["Si", 0.7182, 0.8783, 0.8615], ["Si", 0.1457, 0.781, 0.7075], ["Nd", 0.1666, 0.5741, 0.6612], ["O", 0.2715, 0.7493, 0.6981], ["O", 0.4942, 0.4987, 0.7799], ["O", 0.4889, 0.0249, 0.7479], ["O", 0.1726, 0.8415, 0.964], ["O", 0.3039, 0.9673, 0.9176], ["O", 0.2603, 0.0779, 0.6691], ["O", 0.7049, 0.3316, 0.9576], ["O", 0.5659, 0.8793, 0.6759], ["Si", 0.1481, 0.9307, 0.6543], ["Si", 0.8131, 0.5105, 0.6444], ["O", 0.1396, 0.3397, 0.9666], ["O", 0.7696, 0.617, 0.7702], ["Si", 0.7006, 0.5966, 0.8747], ["O", 0.6874, 0.1513, 0.7901], ["O", 0.4091, 0.5899, 0.8804], ["O", 0.0922, 0.0168, 0.9072], ["O", 0.7149, 0.7638, 0.806], ["Si", 0.7592, 0.3243, 0.7945], ["Si", 0.3883, 0.4492, 0.8673], ["O", 0.6999, 0.3567, 0.6322], ["Nd", 0.2236, 0.239, 0.9329], ["Si", 0.1655, 0.9298, 0.8962], ["Si", 0.5255, 0.8454, 0.6432], ["Nd", 0.3746, 0.4537, 0.7354], ["O", 0.6363, 0.0877, 0.9265], ["O", 0.2429, 0.7879, 0.8366], ["O", 0.9679, 0.5309, 0.6343], ["O", 0.6243, 0.9064, 0.7712], ["O", 0.1704, 0.5203, 0.8105], ["Si", 0.8962, 0.0229, 0.7171], ["Si", 0.3081, 0.9728, 0.9515], ["O", 0.8775, 0.8928, 0.6985], ["O", 0.8386, 0.3276, 0.9122], ["O", 0.4352, 0.4415, 0.9588], ["O", 0.0756, 0.8042, 0.6782], ["Nd", 0.7157, 0.7148, 0.675], ["O", 0.7962, 0.6373, 0.6302], ["O", 0.7612, 0.7544, 0.862], ["O", 0.2582, 0.9939, 0.8681], ["O", 0.0544, 0.2354, 0.8094], ["O", 0.8917, 0.6533, 0.8187], ["O", 0.9639, 0.0401, 0.7479], ["O", 0.3627, 0.6471, 0.7571], ["O", 0.1689, 0.4154, 0.6296], ["Nd", 0.0098, 0.5872, 0.8444], ["O", 0.4501, 0.9625, 0.9631], ["O", 0.838, 0.1863, 0.9613], ["O", 0.9589, 0.3731, 0.6927], ["O", 0.4436, 0.9154, 0.8013], ["O", 0.8088, 0.5368, 0.8752], ["Nd", 0.8686, 0.8823, 0.9271], ["O", 0.5604, 0.1188, 0.8602], ["Si", 0.0702, 0.3351, 0.707], ["Nd", 0.5065, 0.8217, 0.7233], ["Nd", 0.8741, 0.5582, 0.924], ["O", 0.2945, 0.4018, 0.8381], ["O", 0.3005, 0.2154, 0.7375], ["Nd", 0.4157, 0.1947, 0.8468], ["O", 0.0308, 0.6438, 0.7246], ["O", 0.2106, 0.4579, 0.9207], ["O", 0.5923, 0.4066, 0.7392], ["O", 0.3292, 0.124, 0.9618], ["O", 0.5518, 0.4813, 0.8582], ["O", 0.1808, 0.799, 0.7819], ["O", 0.2113, 0.9253, 0.7249], ["Nd", 0.1605, 0.0114, 0.7641], ["Nd", 0.4843, 0.692, 0.8016], ["O", 0.6407, 0.8021, 0.6319], ["Si", 0.7592, 0.2372, 0.9401], ["Si", 0.6196, 0.4699, 0.7712], ["O", 0.3725, 0.7145, 0.6336], ["O", 0.8991, 0.1618, 0.6343], ["O", 0.3062, 0.6239, 0.9635], ["O", 0.0086, 0.168, 0.6981]]}, "definitions": "The barrier for holes is the channel's valence edge less the insulator's, and that for electrons is the insulator's conduction edge less the channel's. By our own rule, the glass's valence edge passes over one filled level for every 20 anions, which in oxides usually puts it 0.2 to 0.7 eV under the highest, and with nitrogen can put it further. Its conduction edge passes over up to as many empty levels that are spread over fewer than ten atoms.", "run_times": ["r²SCAN and HSE06 on the channel's crystal in our DFT code (4 atoms): 11 s on 16 vCPUs (Intel Xeon).", "melt, quench and vibrations of the glass with PET-MAD, 6 runs (99 atoms): 1,930 to 2,028 s each on 4 vCPUs (AMD EPYC).", "r²SCAN relaxation of the glass in our DFT code, 6 runs (99 atoms): 196 to 910 s each on 16 vCPUs (Intel Xeon).", "levels of the glass in our DFT code, once with HSE06 and twice with dielectric-dependent PBE0, 6 runs (99 atoms): 244 to 533 s each on 16 vCPUs (Intel Xeon).", "melt and quench of the insulator on the channel with PET-MAD, 10 runs (287 atoms): 905 to 2,246 s each on 16 vCPUs (AMD EPYC, Intel Xeon).", "r²SCAN relaxation of the stack in our DFT code, 10 runs (377 atoms): 560 to 1,309 s each on 16 vCPUs (Intel Xeon)."]}